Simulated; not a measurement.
{"material": "amorphous SiO₂/largely crystalline HfO₂ with an oxide layer of 75% Li and 25% Mo", "family": "dipole layers between amorphous silica and largely crystalline hafnia", "design": {"dopant": "Mo", "codopant": "Li", "share": 75}, "added_cations_1e14_per_cm2": {"Li": 5.44, "Mo": 1.81}, "method": "Learned potentials made this structure. NEP89 quenched the two films, and PET-MAD relaxed them, and then, with every mass set to 25 u, melted the middle of the stack at 5000 K, held it at 3200 K for 4.5 ps, cooled it to 1400 K in 9 ps and then to 100 K, and relaxed it. r²SCAN at 500 eV (PAW, Γ point, dipole correction) then relaxed it for up to 12 steps, towards 0.12 eV/Å. Atoms tagged 0 stayed where the potentials put them, and those tagged 2 moved as one body. The undoped stacks' and crystalline oxides' values were calculated beforehand in the DFT code, with the same PAW files. A threshold shift is the vacuum step of a blank, which is the same stack with a layer of HfO₂, less this stack's.", "check_against_measurements": "This method missed its check: for six elements, differences between mean shifts were 0.32 V off, where 0.25 was allowed and predicting no change gives 0.44. That supports a large change's direction, and not its size. The other quantities are unchecked. No measured shift was compared for Li. No measured shift was compared for Mo.", "limits": "There is no silicon channel, gate metal or fixed charge, and the layer was put at the interface by hand. The potentials have no explicit long-range electrostatics. PET-MAD's energies favour large dipoles more than r²SCAN's do, so it probably exaggerates differences between layers. The slab's free faces can set its gap. The melt's height is fixed by an assumed volume for each oxide, which the added thickness mostly repeats.", "note": "This is one small glass. Its step scatters from glass to glass by 0.6 to 1.2 V, depending on the layer, so only the mean of many is a prediction. A state's shares are as the DFT code divides it among the atoms, and another division would give other shares.", "zero_of_the_shifts": "The blank only adds HfO₂ to HfO₂, which should shift nothing, yet its vacuum step lies 0.26 ± 0.05 V from that of the stack with no layer, for an unknown cause. So the zero of these shifts is unsure by about that much, and those from the blank were mostly more negative than the measured ones.", "threshold_shift_of_all_cells_V": {"mean": -0.818, "standard_error": 0.082, "cells": 128, "mean_from_the_stack_with_no_layer": -0.553}, "r2SCAN": {"vacuum_step_hafnia_less_silica_eV": -0.545, "slab_gap_eV": 3.092, "highest_filled_state_shares": {"O": 0.94, "Si": 0.01, "Hf": 0.03, "Mo": 0.0, "Li": 0.01}, "lowest_empty_state_shares": {"O": 0.36, "Si": 0.01, "Hf": 0.02, "Mo": 0.6, "Li": 0.0}, "threshold_shift_V": -0.6, "largest_force_left_eV_per_angstrom": 0.078, "dopants": {"Li": {"effective_coordination_number": 3.1, "oxygen_bond_angstrom": 1.965, "share_of_its_oxygens_on_Si": 0.67, "share_of_its_oxygens_on_Hf": 0.47}, "Mo": {"effective_coordination_number": 4.52, "oxygen_bond_angstrom": 1.829, "share_of_its_oxygens_on_Si": 0.4, "share_of_its_oxygens_on_Hf": 0.4}}, "Si_O_Si_bridges": 41, "oxygens_on_one_Si": 14, "O_O_bonds": 0}, "structure_from_the_learned_potentials": {"cell_angstrom": [10.5, 10.5, 28.0], "elements": "O O O O O O O O O Si O O Si Si O Si Si Si O O O O O O O Si O O O O O Si O O O O O O O O O O Si Si Si O Si O O O Si O O O Si Si O O Si Si Si O Si O Si Si O O Si O Si Si O Hf O O Hf Hf Hf O O Hf Hf O O O O Hf O O O O Hf Hf Hf Hf Hf O O O O Hf Hf O O O Hf O Hf O O O Hf Hf O O Hf O O Hf O Hf O O O Hf Hf O O O O O O Hf O O O O O O O O O O O Mo O O O O O Li Li Li Li Mo O Li O Li O", "tags": "01101110110101000101001000100111001000011100110111111101000100000100111121112212122111121122111111222112222212221121222222121221111122122212111111111111111111111", "positions_angstrom": [[2.528, 2.356, 7.665], [2.688, 8.533, 10.587], [9.062, 10.331, 10.617], [9.384, 2.866, 5.392], [4.824, 1.908, 10.525], [0.899, 3.972, 11.388], [1.465, 1.072, 14.312], [5.701, 1.542, 8.05], [5.002, 2.102, 13.2], [1.551, 7.687, 9.846], [9.777, 0.232, 5.662], [1.286, 6.276, 10.585], [1.121, 2.605, 8.439], [2.269, 1.746, 15.551], [4.651, 5.591, 5.122], [5.046, 5.304, 8.277], [5.757, 1.38, 6.438], [9.16, 9.044, 9.602], [10.267, 6.33, 7.478], [10.442, 9.827, 15.511], [6.161, 8.542, 7.78], [0.676, 4.146, 8.282], [4.122, 7.97, 12.781], [8.3, 8.687, 6.11], [2.06, 7.514, 8.263], [2.782, 2.344, 6.046], [3.909, 10.43, 11.961], [6.246, 7.569, 5.337], [6.214, 5.723, 7.245], [10.461, 9.83, 12.902], [0.044, 8.303, 9.926], [0.081, 5.332, 11.137], [2.756, 3.814, 5.359], [6.211, 10.37, 5.963], [7.397, 2.421, 9.922], [10.495, 1.789, 7.598], [9.468, 9.701, 8.116], [2.093, 6.323, 5.953], [4.251, 1.66, 5.824], [5.333, 8.834, 10.444], [1.215, 1.912, 9.858], [7.787, 8.135, 9.673], [6.706, 8.83, 6.283], [8.045, 3.649, 5.979], [4.027, 8.901, 11.46], [2.648, 2.212, 12.053], [3.29, 5.213, 5.941], [10.126, 4.191, 15.108], [10.351, 1.71, 11.97], [5.27, 6.583, 9.311], [4.159, 1.525, 11.958], [5.442, 3.994, 9.117], [8.546, 6.625, 14.424], [9.776, 5.658, 12.465], [1.117, 7.121, 6.992], [8.529, 7.317, 15.876], [1.428, 1.684, 5.398], [7.371, 4.934, 5.15], [9.78, 4.975, 8.244], [1.185, 2.409, 11.407], [6.162, 5.963, 5.64], [6.855, 2.518, 6.002], [9.676, 9.382, 6.546], [8.59, 4.231, 7.419], [10.389, 1.69, 5.966], [6.14, 7.998, 9.314], [3.717, 4.89, 7.471], [0.492, 8.458, 6.3], [9.437, 0.37, 12.173], [9.448, 5.129, 9.859], [5.881, 2.444, 9.417], [0.892, 10.015, 14.233], [3.55, 9.094, 22.878], [3.66, 4.207, 17.123], [2.684, 7.889, 16.439], [8.797, 3.518, 17.404], [1.801, 2.693, 22.447], [1.802, 7.942, 22.445], [0.226, 3.966, 17.329], [7.053, 6.653, 22.814], [3.384, 2.762, 18.495], [3.55, 5.278, 21.347], [5.301, 7.941, 22.446], [3.104, 3.153, 15.356], [10.418, 0.303, 19.231], [1.243, 2.201, 16.777], [5.168, 5.568, 17.2], [0.055, 0.028, 21.346], [6.957, 2.944, 18.939], [7.862, 6.294, 16.986], [0.049, 3.843, 22.871], [5.3, 9.408, 21.058], [1.772, 1.322, 18.733], [5.296, 1.735, 18.69], [5.12, 6.791, 18.81], [10.292, 9.468, 17.536], [6.94, 4.383, 17.368], [5.623, 8.47, 17.914], [0.052, 6.654, 22.814], [3.553, 1.403, 22.82], [1.802, 4.157, 21.056], [7.099, 9.764, 17.458], [3.738, 9.502, 17.338], [8.804, 9.412, 21.054], [1.804, 1.431, 20.866], [8.805, 6.683, 20.859], [8.801, 2.691, 22.44], [0.052, 9.095, 22.871], [8.77, 1.839, 18.8], [7.048, 3.842, 22.867], [5.298, 1.429, 20.86], [7.052, 1.402, 22.81], [8.979, 6.826, 18.721], [1.857, 6.761, 18.598], [5.301, 6.68, 20.862], [8.167, 0.591, 13.079], [5.3, 2.692, 22.441], [8.801, 4.16, 21.052], [8.807, 1.432, 20.858], [0.051, 5.277, 21.345], [1.804, 6.679, 20.862], [7.052, 0.026, 21.345], [0.322, 7.983, 18.935], [3.551, 3.844, 22.873], [4.785, 8.804, 15.384], [7.05, 5.277, 21.345], [3.551, 0.026, 21.351], [1.857, 5.208, 17.14], [8.424, 8.692, 18.517], [5.495, 0.449, 17.138], [3.516, 5.452, 19.177], [3.674, 0.302, 19.148], [1.804, 9.406, 21.054], [8.803, 7.944, 22.442], [9.935, 7.456, 16.705], [3.551, 6.652, 22.817], [0.052, 1.402, 22.817], [5.299, 4.158, 21.051], [3.404, 8.003, 18.875], [7.052, 9.093, 22.87], [5.424, 3.057, 16.93], [3.315, 0.65, 16.059], [3.731, 6.108, 14.711], [7.049, 5.71, 19.186], [0.01, 5.418, 18.971], [8.78, 4.75, 14.082], [1.718, 10.072, 17.694], [7.018, 0.412, 19.236], [7.808, 8.766, 15.789], [7.458, 4.37, 15.244], [0.197, 2.757, 18.931], [4.961, 1.561, 15.54], [3.95, 3.635, 13.758], [8.641, 10.053, 14.62], [8.75, 1.336, 9.325], [3.506, 7.828, 14.674], [8.761, 0.544, 17.245], [6.962, 2.011, 12.97], [2.035, 8.889, 14.076], [8.056, 3.87, 10.882], [8.155, 3.668, 12.822]]}, "structure_after_r2SCAN": {"cell_angstrom": [10.5, 10.5, 28.0], "elements": "O O O O O O O O O Si O O Si Si O Si Si Si O O O O O O O Si O O O O O Si O O O O O O O O O O Si Si Si O Si O O O Si O O O Si Si O O Si Si Si O Si O Si Si O O Si O Si Si O Hf O O Hf Hf Hf O O Hf Hf O O O O Hf O O O O Hf Hf Hf Hf Hf O O O O Hf Hf O O O Hf O Hf O O O Hf Hf O O Hf O O Hf O Hf O O O Hf Hf O O O O O O Hf O O O O O O O O O O O Mo O O O O O Li Li Li Li Mo O Li O Li O", "tags": "01101110110101000101001000100111001000011100110111111101000100000100111121112212122111121122111111222112222212221121222222121221111122122212111111111111111111111", "positions_angstrom": [[2.528, 2.356, 7.665], [2.65, 8.627, 10.51], [8.936, 10.363, 10.511], [9.384, 2.866, 5.392], [4.888, 1.863, 10.517], [0.955, 3.937, 11.282], [1.406, 0.788, 13.94], [5.701, 1.542, 8.05], [4.996, 2.069, 13.171], [1.534, 7.712, 9.83], [9.777, 0.232, 5.662], [1.326, 6.283, 10.554], [1.121, 2.605, 8.439], [2.114, 1.525, 15.197], [4.651, 5.591, 5.122], [5.046, 5.304, 8.277], [5.757, 1.38, 6.438], [9.132, 9.03, 9.586], [10.267, 6.33, 7.478], [10.332, 9.616, 15.153], [6.161, 8.542, 7.78], [0.676, 4.146, 8.282], [4.075, 7.794, 12.56], [8.3, 8.687, 6.11], [2.06, 7.514, 8.263], [2.782, 2.344, 6.046], [3.939, 10.381, 11.972], [6.246, 7.569, 5.337], [6.214, 5.723, 7.245], [10.371, 9.686, 12.544], [0.015, 8.289, 9.909], [0.142, 5.308, 11.092], [2.756, 3.814, 5.359], [6.211, 10.37, 5.963], [7.444, 2.432, 9.792], [10.495, 1.789, 7.598], [9.468, 9.701, 8.116], [2.093, 6.323, 5.953], [4.251, 1.66, 5.824], [5.328, 8.862, 10.384], [1.242, 1.854, 9.82], [7.786, 8.082, 9.65], [6.706, 8.83, 6.283], [8.045, 3.649, 5.979], [4.013, 8.883, 11.38], [2.677, 2.188, 11.982], [3.29, 5.213, 5.941], [10.005, 4.048, 14.819], [10.338, 1.688, 11.888], [5.267, 6.578, 9.308], [4.181, 1.478, 11.928], [5.44, 3.994, 9.123], [8.196, 6.438, 14.034], [9.87, 5.622, 12.426], [1.117, 7.121, 6.992], [8.3, 7.152, 15.474], [1.428, 1.684, 5.398], [7.371, 4.934, 5.15], [9.78, 4.975, 8.244], [1.195, 2.363, 11.361], [6.162, 5.963, 5.64], [6.855, 2.518, 6.002], [9.676, 9.382, 6.546], [8.59, 4.231, 7.419], [10.389, 1.69, 5.966], [6.143, 7.987, 9.303], [3.717, 4.89, 7.471], [0.492, 8.458, 6.3], [9.376, 0.37, 12.052], [9.46, 5.143, 9.844], [5.904, 2.441, 9.397], [0.788, 9.755, 13.882], [3.376, 8.86, 22.445], [3.492, 3.996, 16.762], [2.452, 7.586, 16.087], [8.633, 3.299, 17.034], [1.628, 2.459, 22.015], [1.628, 7.708, 22.013], [0.061, 3.736, 16.935], [6.879, 6.419, 22.382], [3.203, 2.518, 18.099], [3.377, 5.044, 20.914], [5.128, 7.707, 22.014], [2.895, 2.949, 15.014], [10.225, 0.072, 18.796], [1.026, 1.934, 16.374], [5.0, 5.356, 16.768], [-0.119, -0.206, 20.914], [6.784, 2.708, 18.524], [7.637, 6.116, 16.576], [-0.125, 3.61, 22.438], [5.126, 9.174, 20.625], [1.604, 1.086, 18.308], [5.125, 1.512, 18.268], [4.967, 6.55, 18.388], [10.128, 9.224, 17.148], [6.774, 4.155, 16.95], [5.459, 8.262, 17.577], [-0.122, 6.42, 22.381], [3.379, 1.17, 22.387], [1.628, 3.924, 20.623], [6.916, 9.538, 17.076], [3.576, 9.267, 16.977], [8.63, 9.178, 20.621], [1.63, 1.197, 20.433], [8.631, 6.449, 20.427], [8.628, 2.457, 22.008], [-0.122, 8.862, 22.439], [8.604, 1.613, 18.372], [6.875, 3.608, 22.434], [5.124, 1.195, 20.427], [6.879, 1.168, 22.378], [8.798, 6.591, 18.298], [1.691, 6.532, 18.167], [5.128, 6.446, 20.43], [8.173, 0.638, 13.03], [5.126, 2.458, 22.008], [8.627, 3.927, 20.62], [8.633, 1.198, 20.425], [-0.123, 5.043, 20.913], [1.63, 6.446, 20.43], [6.878, -0.208, 20.912], [0.146, 7.728, 18.502], [3.378, 3.611, 22.441], [4.571, 8.522, 15.109], [6.877, 5.044, 20.913], [3.378, -0.207, 20.919], [1.688, 4.967, 16.745], [8.265, 8.46, 18.112], [5.347, 0.233, 16.718], [3.361, 5.206, 18.742], [3.523, 0.063, 18.731], [1.63, 9.172, 20.621], [8.629, 7.71, 22.01], [9.733, 7.232, 16.257], [3.377, 6.419, 22.385], [-0.122, 1.169, 22.385], [5.125, 3.925, 20.619], [3.245, 7.752, 18.478], [6.878, 8.86, 22.438], [5.243, 2.844, 16.54], [3.152, 0.453, 15.763], [3.528, 5.793, 14.297], [6.876, 5.471, 18.766], [-0.165, 5.19, 18.556], [8.665, 4.626, 13.787], [1.558, 9.796, 17.337], [6.863, 0.188, 18.818], [7.636, 8.619, 15.387], [7.326, 4.094, 14.886], [0.036, 2.514, 18.536], [4.822, 1.428, 15.122], [3.751, 3.698, 13.521], [8.553, 10.252, 14.669], [8.752, 1.3, 9.19], [3.312, 7.525, 14.376], [8.575, 0.33, 16.78], [6.957, 2.057, 12.911], [1.863, 8.567, 13.705], [8.001, 3.97, 10.604], [8.118, 3.645, 12.435]]}, "run_times": ["melt and quench of 2 cells with the learned potential PET-MAD, 64 runs (161 atoms): 2,026 to 5,312 s each on 4 vCPUs (AMD EPYC, Intel Xeon).", "r²SCAN relaxation, 128 runs (161 atoms): 101 to 1,311 s each on 16 vCPUs (AMD EPYC, Intel Xeon).", "HSE06 single point, 4 runs (161 atoms): 416 to 1,036 s each on 16 vCPUs (AMD EPYC, Intel Xeon)."]}